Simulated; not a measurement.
{"formula": "BeSnAs2", "space_group": "I-42d", "property": "refractive index and optical absorption", "method": {"name": "r²SCAN by independent particles, moved to HSE06's gap, without excitons, local fields, phonons or spin–orbit coupling", "program": "dft", "known_error": "In our tests on 54 crystals with direct gaps over 1.2 eV, it missed the refractive index measured below the gap by 3% on average, while Abbe numbers were about a quarter too high, and absorption near the edge was often only half the measured."}, "notes": ["The onsets share the error of HSE06's gap. In our tests on 150 semiconductors to which it gave 1 to 4 eV, HSE06 missed the measured gap by 0.3 eV on average, and was up to about 1 eV too narrow in ionic ones.", "The remaining notes are on the crystal's structure and ground state.", "With spin–orbit coupling a gap in r²SCAN is usually too narrow, so it needn't be nearer the real one than the gap without."], "caution": "Some of these results are doubtful; see the notes after them.", "values": {"refractive_index_at_long_wavelengths": 3.31, "electronic_permittivity": 10.9, "refractive_index_at_589_nm": 3.98, "refractive_index_at_589_nm_by_polarisation": {"across c": 4.05, "along c": 3.84}, "birefringence_at_long_wavelengths": 0.152, "birefringence_at_589_nm": 0.215, "abbe_number": null, "onset_of_direct_absorption_at_1_per_μm_eV": 1.77, "onset_above_band_gap_eV": 0.44, "onset_of_direct_absorption_at_10_per_μm_eV": 2.41, "direct_absorption_at_589_nm_per_μm": 3.7, "efficiency_of_an_ideal_solar_cell_0.5_μm_thick_by_direct_absorption_percent": 19.2}, "structure": {"cell": {"a": 5.613, "c": 11.293}, "sites": [["Be", "4a", 0, 0, 0], ["Sn", "4b", 0, 0, 0.5], ["As", "8d", 0.1974, 0.25, 0.125]], "relaxed_in": "r²SCAN", "starting_structure": "a calculated one from the Materials Project"}, "ground_state": {"method": "r²SCAN", "program": "dft", "energy_above_hull_meV_per_atom": 0, "magnetic_order": "none"}, "notes_on_the_results": {"notes": ["Every transition is moved up by 0.34 eV, which makes the least direct gap 1.55 eV, as in HSE06. The band gap in HSE06 is 1.33 eV, and without phonons nothing is absorbed between the two.", "The transition across r²SCAN's least direct gap, at Γ, is forbidden or nearly so: its Kane energy 2|p|²/m is under 0.01 eV. The first transition at that point whose mean Kane energy is 1 eV or more lies 0.16 eV higher.", "Some polarisation reaches 1 per μm at 1.75 eV, and at 1.85 eV all of them do, a spread of 0.11 eV. By axis, it is first reached at 1.75 eV across c and 1.85 eV along c.", "Up to 9 eV, the mean ε₂, smoothed, has peaks of 13 at 2.9 eV and 23 at 4.5 eV.", "Light of 589 nm lies above the direct gap, so the index there is the real part of a complex one, which we haven't tested and which can change fast with the wavelength. The mean index rises by 0.5525 from 656 to 486 nm, for an Abbe number of 5.4, which doesn't count, since the crystal absorbs at or near those wavelengths.", "Sunlight (AM1.5G) offers 35.2 mA/cm² above the band gap of 1.33 eV, of which a film 500 nm thick on a mirror, with no reflection at its front, absorbs 20.4. With only the radiative loss of a perfect absorber with that gap, a film's efficiency would be 19.2%.", "Spin–orbit coupling, which is left out, narrows the least direct gap by 0.13 eV, and may move the onsets by as much.", "The remaining notes are on the crystal's structure and ground state.", "At its size, the gap in r²SCAN is typically 20 to 40% too narrow, by our tests, and can be under half the real one."]}, "run_times": {"this_property": ["HSE06 single point with band energies, 2 runs (8 atoms, 75 k-points, bands at 1 k-point): 31 to 42 s each on 16 vCPUs.", "r²SCAN single point with independent-particle optics, 2 runs (8 atoms, 5×5×5 k-mesh): 6 s (1 k-point for the optics, 13 empty bands) and 46 s (34 empty bands) on 4 vCPUs (AMD EPYC).", "Together these used 23 vCPU-minutes."]}}